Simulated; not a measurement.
{"formula": "Cs2RbInP2", "space_group": "Ibam", "property": "point defect", "of": {"defect": "Cs on Rb's site"}, "method": {"name": "HSE06 supercell at one k-point, with the atoms held where r²SCAN+rVV10 left them after a search in PBEsol, and corrected for its size", "program": "VASP 6.6.1, with our DFT code for the band gap and the permittivities, and pydefect 0.10.1 for the correction", "known_error": "This sort of defect wasn't checked systematically, but donors' levels deeper than 0.1 eV were 0.3 eV from measured ones on average, and anion vacancies' 0.5 eV; it binds localised holes less deeply than our study in r²SCAN, by up to 2 eV in the widest gaps."}, "notes": ["Charges from +2 to −2 were calculated, in a supercell of 48 atoms whose images lie 10.4 Å apart. There, at one mean-value k-point, away from Γ, VASP relaxed 17 defect structures with PBEsol, and then, with r²SCAN+rVV10, the best at each charge that the defect held. A relaxation stops, often at its first step in the second functional, once it is predicted to gain under 4 meV more in the first or 8 meV in the second, and that gain is counted. One that runs out of steps may have up to 50 meV left. The size correction (after Kumagai and Oba) uses a static permittivity of 9.5 to 14.1 by axis.", "An electron that might trap itself beside it wasn't sought. Only the nearest neighbours are listed, so longer bonds may be left out.", "The remaining notes are on the crystal's structure and ground state.", "The gap in r²SCAN+rVV10 is typically 20 to 30% too narrow, by our tests."], "values": {"host_band_gap_eV": 1.55, "stable_charges": [0], "transition_levels": []}, "structure": {"cell": {"a": 7.793, "b": 15.658, "c": 6.931}, "sites": [["Cs", "8j", 0.2345, 0.3218, 0], ["Rb", "4a", 0, 0, 0.25], ["In", "4b", 0.5, 0, 0.25], ["P", "8j", 0.1808, 0.5909, 0]], "relaxed_in": "r²SCAN+rVV10", "starting_structure": "a calculated one from the Alexandria database"}, "ground_state": {"method": "r²SCAN+rVV10", "program": "our DFT code", "energy_above_hull_meV_per_atom": 0, "magnetic_order": "none"}, "notes_on_the_results": {"notes": ["VASP then ran HSE06 on two of the defect's structures and on the perfect cell, with the atoms held. Those are the states that were stable in r²SCAN or might become so, and the hybrid hasn't tested any other charge. The valence-band top is the perfect cell's highest level, moved by r²SCAN's step from its k-point to the true top, and the gap of 1.6 eV is HSE06's by our DFT code.", "The defect is neutral at every Fermi level, with no level found in the gap. No positive state was found to be stable in the gap (though the crossing (+1/0) lies only 0.12 eV inside the valence band). No negative state was found to be stable in the gap.", "Counting from the valence-band top, the study from r²SCAN+rVV10's energies, in the same gap, has (+1/0) at 0.07 eV. That study's energy at a charge of +1 isn't plain r²SCAN's, whose self-interaction tends to spread a carrier. The trapped hole's energy is taken from its orbital, as calculated in the same structure without that carrier.", "At a charge of 0, it has 4 P at 3.39 Å, 2 Rb at 3.46 Å, 4 Cs at 3.89 Å and 2 In at 3.91 Å, where Rb had 4 P at 3.35 Å, 2 Rb at 3.47 Å, 4 Cs at 3.88 Å and 2 In at 3.90 Å."]}, "run_times": {"this_property": ["Our DFT code, r²SCAN single point, 2 runs (12 atoms): 11 s (24 k-points) and 16 s (96 k-points) on 4 vCPUs (Intel Xeon).", "Our DFT code, r²SCAN single point with band energies, 3 runs (12 atoms): from 14 s (48 k-points, bands at 4 k-points) to 22 s (24 k-points, bands at 30 k-points) on 4 vCPUs (Intel Xeon), summing to 52 s.", "Our DFT code, HSE06 single point with band energies (12 atoms, 32 k-points, bands at 2 k-points): 1.7 min on 16 vCPUs (AMD EPYC).", "Our DFT code, r²SCAN DFPT Γ-point phonons, permittivity and Born charges with their ground state (12 atoms, 48 k-points, further k-points of its own for the field's response): 43 s on 16 vCPUs (AMD EPYC).", "pydefect, finite-size charge corrections, 17 runs: 2 to 4 s each on 4 vCPUs, summing to 49 s.", "Its runs, timed or not, include those on the perfect crystal, and the semilocal search for the defect's structures."]}}